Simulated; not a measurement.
{"formula": "K3Tl3MgBr8", "space_group": "R-3m", "property": "electric field gradients and quadrupole couplings", "method": {"name": "r²SCAN+rVV10", "program": "dft", "known_error": "In our tests on 74 crystals, 83 quadrupole couplings of various elements lay typically 10% from the measured ones, and within 25% four times in five, though small ones can be far off."}, "notes": ["The gradients are for atoms at rest. Vzz is the tensor's principal value of largest size. A coupling is the size of eQVzz/h, for the isotope's tabulated quadrupole moment Q (Stone, IAEA, INDC(NDS)-0833, 2021). A site's number counts its element's sites in the structure's order.", "Spin–orbit coupling is left out, which can move the gradients at and beside Tl. In our tests it moved some heavy elements' by next to nothing, and Bi's in Bi₂Se₃ by over half.", "We haven't compared a gradient at Tl with measurement, so the known error doesn't cover it.", "The remaining notes are on the crystal's structure and ground state.", "Without spin–orbit coupling, the gap in r²SCAN+rVV10 of a halide of Tl or Pb is typically about 10% too narrow.", "With spin–orbit coupling a gap in r²SCAN+rVV10 is usually too narrow, so it needn't be nearer the real one than the gap without."], "values": {"sites": {"K": {"Vzz_1e21_V_per_m2": 1.2, "asymmetry": 0.54, "isotope": "39K", "quadrupole_coupling_size_MHz": 1.75, "highest_NQR_line_MHz": 0.916}, "Tl": {"Vzz_1e21_V_per_m2": 6.54, "asymmetry": 0.63}, "Mg": {"Vzz_1e21_V_per_m2": -0.014, "asymmetry": 0.0, "isotope": "25Mg", "quadrupole_coupling_size_MHz": 0.065, "highest_NQR_line_MHz": 0.02}, "Br1": {"Vzz_1e21_V_per_m2": 0.75, "asymmetry": 0.0, "Vzz_axis": "along c", "isotope": "79Br", "quadrupole_coupling_size_MHz": 5.61, "highest_NQR_line_MHz": 2.8}, "Br2": {"Vzz_1e21_V_per_m2": 6.66, "asymmetry": 0.1, "Vzz_axis": "towards a neighbouring Mg", "isotope": "79Br", "quadrupole_coupling_size_MHz": 49.7, "highest_NQR_line_MHz": 24.9}}}, "structure": {"cell": {"a": 9.134, "c": 22.757}, "sites": [["K", "9d", 0.5, 0, 0.5], ["Tl", "9e", 0.5, 0, 0], ["Mg", "3b", 0, 0, 0.5], ["Br", "6c", 0, 0, 0.2473], ["Br", "18h", 0.1408, 0.8592, 0.5688]], "relaxed_in": "r²SCAN+rVV10", "starting_structure": "a calculated one from the Alexandria database"}, "ground_state": {"method": "r²SCAN+rVV10", "program": "dft", "energy_above_hull_meV_per_atom": 41, "magnetic_order": "none"}, "notes_on_the_results": {"notes": ["By Löwdin's projections, Br1's p orbital along the axis of Vzz holds 1.85 electrons, and the two across it 1.86 each on average; Br2's p orbital along the axis of Vzz holds 1.88 electrons, and the two across it 1.88 each on average. These counts move charge from anions to cations, so they compare only between sites with like neighbours, and to about 0.03 electron. In our tests an imbalance of under 0.2 electron followed the gradient poorly."]}, "run_times": {"this_property": ["r²SCAN+rVV10 single point with electric field gradients (15 atoms, 4×4×4 k-mesh): 34 s on 4 vCPUs (Intel Xeon).", "r²SCAN+rVV10 single point (15 atoms, 4×4×4 k-mesh): 37 s on 4 vCPUs (Intel Xeon).", "Together these used 4.7 vCPU-minutes."]}}